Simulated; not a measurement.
{"formula": "CsSbTeO6", "space_group": "Imma", "property": "Mössbauer parameters", "of": {"nucleus": "121Sb"}, "method": {"name": "r²SCAN", "program": "dft", "known_error": "In our tests its isomer shifts missed 16 measured ones by 0.5 mm/s on average, and its quadrupole couplings missed 83 measured ones of various elements, three of them Sb's, by 10% in the median."}, "notes": ["The parameters are for atoms at rest. Velocities are for the γ ray of 37.13 keV. The coupling is eQVzz, for the ground level's tabulated quadrupole moment Q of −543 mb (Stone, IAEA, INDC(NDS)-0833, 2021).", "The isomer shift is against InSb, from the density at the nucleus by a straight line that is fitted to the measured shifts of 16 sites. In our tests that line put InSb itself at +0.47 mm/s, and not at zero. How well it ranks similar crystals hasn't been tested.", "Spin–orbit coupling is left out, which can move the gradients at and beside Sb and Te. In our tests it moved some heavy elements' by next to nothing, and Bi's in Bi₂Se₃ by over half.", "The remaining notes are on the crystal's structure and ground state.", "The gap in r²SCAN is typically 20 to 30% too narrow, by our tests."], "caution": "The crystal's structure or ground state is in some doubt; see the notes after the results.", "values": {"sites": {"Sb": {"isomer_shift_mm_per_s": 8.87, "quadrupole_coupling_mm_per_s": 3.97, "Vzz_1e21_V_per_m2": -9.07, "asymmetry": 0.36, "Vzz_axis": "at 15° to its shortest bond (to O)"}}}, "structure": {"cell": {"a": 7.211, "b": 7.256, "c": 10.246}, "sites": [["Cs", "4e", 0, 0.25, 0.6241], ["Sb", "4c", 0.25, 0.25, 0.25], ["Te", "4a", 0, 0, 0], ["O", "4e", 0, 0.25, 0.3225], ["O", "4e", 0, 0.25, 0.9316], ["O", "16j", 0.192, 0.0509, 0.1229]], "relaxed_in": "r²SCAN", "starting_structure": "a calculated one from the Materials Project"}, "ground_state": {"method": "r²SCAN", "program": "dft", "energy_above_hull_meV_per_atom": 0, "magnetic_order": "none"}, "notes_on_the_results": {"notes": ["By Löwdin's projections, Sb's valence shell holds 0.95 s and 1.74 p electrons, of which the p orbital along the axis of Vzz holds 0.59 electrons, and the two across it 0.57 each on average. These counts move charge from anions to cations, so they compare only between sites with like neighbours, and to about 0.03 electron. In our tests an imbalance of under 0.2 electron followed the gradient poorly. In a few test crystals an s electron was worth about −19 mm/s of shift, and a p electron +1.", "The remaining notes are on the crystal's structure and ground state.", "Learned potentials relaxed some other structures of this formula and put them higher, and DFT didn't calculate them, so one may still be lower."]}, "run_times": {"this_property": ["r²SCAN single point with electric field gradients (18 atoms, 5×5×5 k-mesh): 24 s on 4 vCPUs (Intel Xeon).", "r²SCAN single point (18 atoms, 5×5×5 k-mesh): 43 s on 4 vCPUs (Intel Xeon).", "Together these used 4.5 vCPU-minutes."]}}